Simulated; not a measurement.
{"formula": "La4Pt3Si", "space_group": "Pmm2", "property": "optical response and colour of a metal", "method": {"name": "r²SCAN", "program": "dft", "known_error": "In our tests on 21 metals, its reflectance near 633 nm missed the measured one by 4 percentage points in the median, but by 19 to 28 in copper, TiN and AuAl₂, and in an earlier test by 38 in VN."}, "notes": ["The spectrum is that of independent particles, without local fields or spin–orbit coupling. The free electrons' damping isn't calculated, but taken as 0.1 eV. The transitions between bands are smeared by 0.1 eV, and their lifetimes, which would smooth peaks and dips, are left out.", "A reflectance is a flat surface's at normal incidence, and the colour is that of its mirror reflection in daylight. They and ε are means over polarisations. The film is free-standing and has that mean ε, and the sunlight is AM1.5G. The sphere is far smaller than the wavelength, and a value for a range is a mean over photon energy.", "r²SCAN misplaces the f levels of La, so the transitions from or to them are unreliable.", "The lowest plasmon is taken as the first energy at which ε₁ rises through zero with an ε₂ under 2, or under 5 if that zero is sharp. The strongest peak of energy loss can lie far higher. Over 8 eV ε₁ often grazes zero, so the plasmon can be many eV wide, and another zero could have counted. Its energy hasn't been tested against measurement."], "structure": {"cell": {"a": 4.147, "b": 4.379, "c": 11.318}, "sites": [["La", "1a", 0, 0, 0], ["La", "1b", 0, 0.5, 0.2766], ["La", "1c", 0.5, 0, 0.5001], ["La", "1d", 0.5, 0.5, 0.7701], ["Pt", "1a", 0, 0, 0.7298], ["Pt", "1b", 0, 0.5, 0.5477], ["Pt", "1c", 0.5, 0, 0.2135], ["Si", "1d", 0.5, 0.5, 0.0672]], "relaxed_in": "r²SCAN", "starting_structure": "a calculated one from the Alexandria database"}, "values": {"unscreened_plasma_energy_of_free_electrons_eV": 3.48, "least_unscreened_plasma_energy_over_polarisations_eV": 1.81, "polarisation_of_plasmon_and_onset": "along b", "lowest_plasmon_eV": 12.13, "interband_onset_eV": null, "reflectance_percent": {"450 nm": 43, "550 nm": 46, "633 nm": 49, "650 nm": 51}, "permittivity_at_633_nm": {"ε1": -0.64, "ε2": 15}, "interband_ε2": {"0.5 eV": 42, "0.75 eV": 33, "1 eV": 28, "1.25 eV": 25, "1.5 eV": 22, "2 eV": 14, "3 eV": 13, "5 eV": 8.5}, "plasmonic_quality_−ε1/ε2_at_633_nm": 0.04, "colour_CIELAB": {"L*": 74, "a*": 1, "b*": 3, "C*": 3}, "sunlight_absorbed_by_an_opaque_piece_percent": 46, "daylight_through_a_10_nm_film_percent": 31, "width_of_hyperbolic_range_eV": 0.0, "absorption_of_a_small_sphere_in_water_um2_per_um3": {"400 to 700 nm": 17, "700 to 1350 nm": 6.2}, "mean_interband_ε2_from_800_to_2500_nm": 29}, "ground_state": {"method": "r²SCAN", "program": "dft", "energy_above_hull_meV_per_atom": 24, "magnetic_order": "none"}, "notes_on_the_results": {"notes": ["The free electrons' plasma energy is 3.48 eV (3.8 along a, 4.3 along b and 1.8 along c). The plasmon is given for light polarised along b, where the crystal conducts best. That polarisation's ε₁ first rises through zero at 1.91 eV, but with an ε₂ of 14 that is too damped to count as a plasmon. The lowest zero that is sharp, or has little loss, is the plasmon at 12.13 eV.", "For light polarised along b, the ε₂ of the transitions between bands is already over 1 at 0.3 eV, the lowest energy that is looked at, so no onset is given. A clear window, in which it stays under 1 just above the plasmon, is looked for only where the plasmon lies under 5 eV.", "At 633 nm, by axis, ε is 0.84 + 13i along a, 1.2 + 14i along b and −3.9 + 17i along c. Depending on the polarisation, it reflects 46% along a, 46% along b and 56% along c, a contrast of 10 points.", "The absorption of a small sphere of it in water has no strong, clear peak between 0.5 and 5 eV, but rises to 56 μm² per μm³ by 5 eV. The sphere's plasmon needs ε₁ near −3.5 and a small ε₂.", "From 0.3 eV, the lowest energy that is looked at, to 1.60 eV, ε₁ is negative for one polarisation and positive for another, and that is the widest of several such stretches. But to count as hyperbolic it has to be larger in size than ε₂ in both, and no such range is 0.05 eV wide. Within that stretch it comes nearest at 0.33 eV, where ε is −106 + 101i along a, −145 + 102i along b and 31 + 67i along c."]}, "run_times": {"this_property": ["r²SCAN single point with independent-particle optics (8 atoms, 288 k-points, 120 empty bands, k·p interpolation between the k-points): 36 min on 16 vCPUs (AMD EPYC)."]}}